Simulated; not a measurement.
{"formula": "V2SiO4", "space_group": "Fd-3m", "property": "magnetic ordering temperature, exchange couplings and magnons", "method": {"name": "r²SCAN+U (U = 1 eV on V) fit to collinear orders' energies, with a classical Monte Carlo", "program": "The DFT code and UppASD 6.0.2", "known_error": "On oxides and fluorides with a U it was mostly too low, and came within a quarter of the measured ordering temperature for 7 of 9 in our first test but only 1 of 11 in a second, where it gave 0.1 to 2 times the measured one, and it was far too high for a ferromagnetic iodide."}, "notes": ["These values belong to the calculated collinear order, which may well not be the real one, and another order would have others.", "The couplings are from the energies of collinear orders, with the relaxed crystal held. 12 runs were made, in cells of up to 28 atoms. The k-meshes have 32 to 72 points. The order's distortion, which is averaged out of the structure, is left out of these runs too. It lowers the calculated order, so the model can understate that order's stability and its ordering temperature.", "The Curie–Weiss temperature is much rougher than an ordering temperature, and can have the wrong sign where couplings compete.", "A coupling's neighbours are the number of such pairs that an atom of its first site has, on average.", "With the same couplings, quantum spins S would have mean-field and Curie–Weiss temperatures (S + 1)/S times as large as these classical ones.", "With a U the couplings and magnons may still be too strong. Classical spins order too low, which can hide that in the temperature.", "The remaining notes are on the crystal's structure and ground state.", "In our tests on oxides, the gap in r²SCAN with a U missed measured ones by 0.5 eV on average, and was about as often too wide as too narrow.", "r²SCAN+U can choose the wrong magnetic order, or give one to a crystal that really has none."], "caution": "Some of these results are doubtful; see the notes after them.", "values": {"neel_temperature_K": null, "mean_field_temperature_K": 665, "curie_weiss_temperature_K": -2050, "model_keeps_the_order": null, "magnon_bandwidth_meV": null, "mean_spins_with_what_they_induce_μB": {"V": 3.0}, "chief_couplings": [{"pair": "V–V", "distance_Å": 2.91, "neighbours": 6, "spins": "67% opposed", "J_meV": -84.1}, {"pair": "V–V", "distance_Å": 5.05, "neighbours": 12, "spins": "33% opposed", "J_meV": -0.8}, {"pair": "V–V", "distance_Å": 5.83, "neighbours": 6, "spins": "67% opposed", "J_meV": -2.8}]}, "structure": {"origin_choice": 2, "cell": {"a": 8.24}, "sites": [["V", "16c", 0, 0, 0], ["Si", "8b", 0.375, 0.375, 0.375], ["O", "32e", 0.2596, 0.2596, 0.2596]], "relaxed_in": "r²SCAN+U (U = 1 eV on V)", "starting_structure": "a calculated one from the Materials Project"}, "ground_state": {"method": "r²SCAN+U", "program": "dft", "energy_above_hull_meV_per_atom": 0, "magnetic_order": "antiferromagnetic"}, "notes_on_the_results": {"notes": ["They are fitted to E = −Σ J e·e over pairs of unit vectors, so a positive J favours parallel spins. There are 5 couplings, out to 6.5 Å, which take in those of longer bonds. Of the couplings, 2 are too small to tell from none, and taken as none. The fit misses the energies by 1.7 meV per spin, where those energies span 350 meV per spin.", "All of one atom's couplings add up to: V +171 meV. In such a sum each counts as positive where it favours this order. In the model, parallel spins lie 351 meV per spin above this order, with the structure held.", "Cooled in UppASD, the model ends in a spiral or canted state, 0.33 meV per spin below this order. That gain is 0.4% of the cooled state's energy. In that state the V–V pairs at 2.91 Å that are parallel in this order have a mean cosine of −0.15, and the V–V pairs at 2.91 Å that are opposed in this order have a mean cosine of −0.43. The gain is under twice what the fit misses its own energies by, so it doesn't show which state is really lower.", "In a classical Monte Carlo (UppASD) the cooled state orders at 29 K, against 665 K in mean field. Since that state isn't the collinear order that was calculated, only the mean-field figure, which is nearly the same for both, is given as a value. Many other orders have almost the same energy, and the order in which the simulated sample began may only be frozen in, so the Monte Carlo's figure is an upper bound.", "The remaining notes are on the crystal's structure and ground state.", "The crystal's relaxation began in space group Imma with 14 atoms in the primitive cell, and ended within 0.03 Å of the higher symmetry of space group Fd-3m.", "In its magnetic order, a distortion shifts atoms by up to 0.04 Å, which is averaged out in the structure that is given."]}, "run_times": {"this_property": ["r²SCAN+U single point, 10 runs (spin-polarised): from 10 s (14 atoms, 72 k-points) to 30 s (28 atoms, 32 k-points) on 4 vCPUs (AMD EPYC), summing to 3.6 min.", "r²SCAN+U single point, 2 runs (28 atoms, 32 k-points, spin-polarised): 12 to 17 s each on 16 vCPUs (AMD EPYC).", "UppASD, classical Heisenberg Monte Carlo temperature scan with the model's ground state (8 spins and 96 couplings per cell, supercells of some thousands of spins): 38 s on 16 vCPUs (AMD EPYC).", "Together these used 32 vCPU-minutes."]}}